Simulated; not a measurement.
{"formula": "Sr6Sc2Al4O15", "space_group": "C2", "property": "relaxed structure and formation energy", "method": {"name": "r²SCAN", "program": "dft", "known_error": "On oxides and halides in our tests, it missed measured formation enthalpies by 0.07 eV per atom and volumes by 1% on average. Its competing phases and elements may have used any of our builds. Put on one zero, their energies agreed within 0.13 meV per atom in nine of ten, but about one magnetic run in fifty ended in another state."}, "notes": ["A learned potential took the relaxation's first steps, and DFT finished it. No distortion of lower symmetry was looked for, except any that an order of spins or orbitals brings, so the crystal may be unstable against one.", "The hull is built from a list of measured and predicted phases of these elements, in the same method. Most of those were relaxed by a learned potential and then loosely by DFT, which in a few left the potential's cell as it was.", "In our tests the cohesive energies of 22 transition metals missed by 0.4 eV per atom on average, and a compound carries its elements' errors in proportion.", "A label such as Sr1 counts that element's sites, in the structure's order.", "The formation energy is relative to fcc Sr (ferromagnetic in r²SCAN, unlike the real metal; the moments lower that metal by about 8 meV per Sr atom), hcp Sc (ferromagnetic in r²SCAN, unlike the real metal; the moments lower that metal by about 40 meV per Sc atom), fcc Al and O₂ molecules.", "Our list of phases has no other structure of this formula, so none was compared.", "The gap in r²SCAN is typically 20 to 30% too narrow, by our tests."], "structure": {"cell": {"a": 17.215, "b": 5.626, "c": 7.559, "beta": 91.33}, "sites": [["Sr", "2a", 0, 0, 0], ["Sr", "2b", 0, 0.9401, 0.5], ["Sr", "4c", 0.1621, 0.5464, 0.9722], ["Sr", "4c", 0.1736, 0.5268, 0.4983], ["Sc", "4c", 0.1583, 0.0263, 0.2489], ["Al", "4c", 0.0153, 0.5007, 0.2283], ["Al", "4c", 0.1923, 0.0352, 0.7552], ["O", "2a", 0, 0.4846, 0], ["O", "4c", 0.0549, 0.2225, 0.2779], ["O", "4c", 0.0707, 0.6064, 0.6894], ["O", "4c", 0.0874, 0.7222, 0.2537], ["O", "4c", 0.1401, 0.03, 0.9535], ["O", "4c", 0.1616, 0.0296, 0.5303], ["O", "4c", 0.2383, 0.3012, 0.2278], ["O", "4c", 0.2472, 0.3006, 0.7664]], "relaxed_in": "r²SCAN", "before_relaxation": {"source": "a guess, made by putting other elements into another crystal's structure, and relaxing or resizing it with learned potentials", "space_group": "C2", "cell": {"a": 17.229, "b": 5.629, "c": 7.562, "beta": 91.31}, "sites": [["Sr", "2a", 0, 0, 0], ["Sr", "2b", 0, 0.9384, 0.5], ["Sr", "4c", 0.1616, 0.5473, 0.9716], ["Sr", "4c", 0.1734, 0.5243, 0.4978], ["Sc", "4c", 0.1585, 0.0252, 0.249], ["Al", "4c", 0.0154, 0.5002, 0.2288], ["Al", "4c", 0.1929, 0.0347, 0.7554], ["O", "2a", 0, 0.4862, 0], ["O", "4c", 0.055, 0.2216, 0.2773], ["O", "4c", 0.0706, 0.6041, 0.6881], ["O", "4c", 0.0872, 0.7227, 0.2544], ["O", "4c", 0.1398, 0.0268, 0.9523], ["O", "4c", 0.1624, 0.0277, 0.5303], ["O", "4c", 0.2373, 0.302, 0.2264], ["O", "4c", 0.247, 0.3013, 0.7667]]}}, "values": {"formation_energy_eV_per_atom": -3.361, "energy_above_hull_meV_per_atom": 0, "cohesive_energy_eV_per_atom": 6.17, "band_gap_eV": 4.81, "gap_is_direct": false, "least_direct_gap_eV": 4.86, "density_g_per_cm3": 4.37, "volume_Å3_per_atom": 13.55, "magnetic_order": "none", "dimensions_of_bonding": 3, "is_polar": true, "nearest_neighbours_Å": {"Al–O": 1.73, "Sc–O": 2.07, "Sr–O": 2.35}, "neighbours": {"Sr1 and Sr2": "8 O at 2.45 to 2.90 Å [more O from 3.47 Å]", "Sr3": "9 O at 2.57 to 2.93 Å [2 more O at 3.44 to 3.50 Å]", "Sr4": "10 O at 2.35 to 3.12 Å and 1 Al at 3.03 Å", "Sc": "6 O at 2.07 to 2.25 Å [ScO₆ octahedron, angles 84 to 100°]", "Al1": "4 O (1 at 1.73, 2 at 1.74 and 1 at 1.77 Å) [AlO₄ tetrahedron, angles 102 to 125°]", "Al2": "4 O (3 at 1.77 and 1 at 1.78 Å) [AlO₄, with angles of 102 to 132°]", "O1": "2 Al at 1.74 Å (174° apart) and 4 Sr (1 at 2.73, 2 at 2.83 and 1 at 2.90 Å)", "O2": "1 Al at 1.74 Å, 1 Sc at 2.11 Å (Al–O–Sc 141°) and 3 Sr (1 at 2.51, 1 at 2.60 and 1 at 3.12 Å)", "O3": "1 Al at 1.73 Å and 3 Sr (1 at 2.35, 1 at 2.64 and 1 at 2.65 Å)", "O4, O6, O7 and O8": "1 Al at 1.77 to 1.78 Å, 1 Sc at 2.07 to 2.13 Å (Al–O–Sc 159 to 171°) and 4 Sr at 2.57 to 2.97 Å", "O5": "1 Al at 1.77 Å, 1 Sc at 2.25 Å and 3 Sr (1 at 2.45, 1 at 2.75 and 1 at 2.93 Å)"}, "shortest_distances_of_other_pairs_Å": {"Sr–Sc": 3.28, "Al–Al": 3.48, "Sr–Sr": 3.59, "Sc–Al": 3.63}, "lowest_mixture_of_other_formulas": [{"formula": "Sr2ScAlO5", "space_group": "Ima2", "share_of_atoms": 0.667, "formation_energy_eV_per_atom": -3.404, "structure_is_by_analogy": true}, {"formula": "Sr3Al4O9", "space_group": "P-1", "share_of_atoms": 0.215, "formation_energy_eV_per_atom": -3.296, "structure_is_by_analogy": true}, {"formula": "Sr10Al6O19", "space_group": "C2/c", "share_of_atoms": 0.118, "formation_energy_eV_per_atom": -3.199, "structure_is_from": "the Materials Project"}], "energy_above_that_mixture_meV_per_atom": -4}, "notes_on_the_results": {"notes": ["Through its 8 to 10 O, each Sr shares faces with 2 to 5 Sr, 1 to 3 Sc and 0 to 1 Al, edges with 1 to 4 Sr, 0 to 2 Sc and 2 to 5 Al, and corners with 6 to 9 Sr and 0 to 4 Al. Through its 6 O, Sc shares faces with 6 Sr, edges with 2 Sr, and corners with 6 Al. Through its 4 O, Al1 shares edges with 6 Sr, and corners with 2 Sr, 2 Sc and 1 Al (Al–O–Al 174°). Through its 4 O, Al2 shares a face with 1 Sr, edges with 5 Sr, and corners with 2 Sr and 4 Sc.", "The relaxed crystal is itself among the listed phases, one built by analogy with a form of Sr₆Y₂Al₄O₁₅.", "No moments survive from a start with parallel spins.", "The band gap is indirect, from the zone-boundary point k = (0, 0, 0.5) to Γ. The least direct gap lies at Γ. Here k is in the reciprocal axes of the conventional cell."]}, "run_times": {"relaxation_and_ground_state": ["The learned potential PET-MAD, first guess at the structure, which DFT may not use (27 atoms): 11 s on 4 vCPUs (Intel Xeon).", "r²SCAN single point (27 atoms, 24 k-points, spin-polarised): 35 s on 4 vCPUs (AMD EPYC).", "r²SCAN single point (27 atoms, 120 k-points): 20 s on 16 vCPUs (AMD EPYC).", "r²SCAN relaxation (27 atoms, 24 k-points, 5 steps): 15 s on 16 vCPUs (AMD EPYC).", "r²SCAN single point with band energies, 2 runs (27 atoms, 24 k-points): 16 s (bands at 31 k-points) and 26 s (bands at 63 k-points) on 16 vCPUs (AMD EPYC).", "Together these used 24 vCPU-minutes."]}}